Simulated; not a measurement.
{"formula": "Bi2Se3", "space_group": "R-3m", "property": "point defect", "of": {"defect": "O on Se's site", "site": ["Se", "6c", 0, 0, 0.2145]}, "method": {"name": "HSE06 supercell at one k-point, with the atoms relaxed from where r²SCAN+rVV10 left them after a search in PBEsol, and corrected for its size, with r²SCAN+rVV10's changes of energy in a larger supercell of 95 atoms", "program": "VASP 6.6.1, with our DFT code for the band gap and the permittivities, our DFT code for the step to the valence-band top and the gap's change on relaxing, and pydefect 0.10.1 for the correction", "known_error": "This sort of defect wasn't checked systematically, but donors' levels deeper than 0.1 eV were 0.3 eV from measured ones on average, and anion vacancies' 0.5 eV; those tests had no larger supercell and no relaxation in the hybrid. Any check of this hybrid's levels against measurement, here or in the notes, used r²SCAN's step from the supercell's highest filled level to the valence-band top. None was repeated with the hybrid's own step, which is used here. That step is calculated in our DFT code, and is taken to be the same in VASP."}, "notes": ["No charge more positive than +4 was calculated, though it may reach one, so a level may be missing. An electron that might trap itself beside it wasn't sought. Only the nearest neighbours are listed, so longer bonds may be left out. An element's sites are numbered in the order in which the structure lists them.", "The remaining notes are on the crystal's structure and ground state.", "Without spin–orbit coupling, the gap in r²SCAN+rVV10 of a compound of Pb, Bi or Po can be far wider than the real one, as it is in PbTe and Bi₂Te₃.", "With spin–orbit coupling a gap in r²SCAN+rVV10 is usually too narrow, so it needn't be nearer the real one than the gap without."], "caution": "Some of these results are doubtful; see the notes after them.", "structure": {"cell": {"a": 4.144, "c": 29.345}, "sites": [["Bi", "6c", 0, 0, 0.3992], ["Se", "3a", 0, 0, 0], ["Se", "6c", 0, 0, 0.2145]], "relaxed_in": "r²SCAN+rVV10", "starting_structure": "a measured one from the Crystallography Open Database"}, "values": {"host_band_gap_eV": 0.86, "stable_charges": [4, 0], "further_charges_may_be_stable": true, "transition_levels": [{"charges": "+4/0", "above_valence_band_eV": 0.04, "below_conduction_band_eV": 0.82}]}, "ground_state": {"method": "r²SCAN+rVV10", "program": "our DFT code", "energy_above_hull_meV_per_atom": 0, "magnetic_order": "none"}, "notes_on_the_results": {"notes": ["Charges from +4 to −2 were calculated, in a supercell of 50 atoms whose images lie 11.0 Å apart. There, at one mean-value k-point, away from Γ, VASP relaxed 52 defect structures with PBEsol, and then, with r²SCAN+rVV10, the best at each charge that the defect held. A relaxation stops, often at its first step in the second functional, once it is predicted to gain under 4 meV more in the first or 8 meV in the second, and that gain is counted. One that runs out of steps may have up to 50 meV left. The size correction (after Kumagai and Oba) uses a static permittivity of 14 to 81 by axis. Each of two sites of Se had its own search through the charges. The numbers here are for the site Se2, on which the defect costs least in r²SCAN+rVV10, to within 0.1 eV, in mid-gap.", "VASP then relaxed the perfect cell and five of the defect's structures in HSE06, on the same lattice but without dispersion forces. The perfect cell's atoms moved by up to 0.05 Å, which gained 0.07 eV, and the defect's structures were given the same moves beforehand. The valence-band top is the perfect cell's highest level, moved by HSE06's own step from its k-point to the true top. The gap of 0.86 eV is HSE06's by our DFT code on r²SCAN's structure, plus the 0.04 eV by which relaxing widened it in the crystal's own cell. Spin–orbit coupling is left out, and may narrow that gap by up to about 1 eV. The step from the perfect cell's highest filled level to the valence-band top is 0.29 eV, by two HSE06 runs in our DFT code: the relaxed perfect supercell at its one k-point, and the crystal's own cell on a k-mesh, with its atoms given that part of the supercell's moves which keeps the crystal's symmetry. Having only one k-point shifts that level, usually downwards through the exact exchange, and counting the step from it cancels that error.", "With r²SCAN+rVV10, VASP also relaxed the states that are stable or nearly so in a larger supercell, of 95 atoms whose images lie 14.3 Å apart, and corrected them likewise. That changed their energies by +0.03 eV at 0. HSE06 wasn't run in that cell, and its energies at those charges are given the same changes.", "As the Fermi level rises through the gap, the defect's charge goes from +4 to 0. (+4/0) lies 0.04 eV above the valence-band top and 0.82 eV below the conduction-band bottom. It takes more than one electron at once (negative U), and there the charge +3 lies 0.57 eV higher, +2 lies 0.54 eV higher and +1 lies at most 0.04 eV higher (as 0 with a free hole). No negative state was found to be stable in the gap.", "Counting from the valence-band top, the study from r²SCAN+rVV10's energies, in HSE06's gap of 0.82 eV on r²SCAN's structure, has no level in the gap. That study's figures are by VASP.", "At a charge of 0, it has 3 Bi at 2.29 Å, where Se had 3 Bi at 2.84 Å, and lies 0.9 Å off the site. At a charge of +4, it has 1 Se at 1.78 Å and 2 Bi at 2.32 to 2.81 Å, where Se had 3 Bi at 2.84 Å, and lies 1.5 Å off the site, and one Se atom has moved 1.5 Å towards the defect's site.", "At a charge of +2 it can rearrange, but the best such structure that was found misses being stable by 0.54 eV where it comes nearest: it has 1 Se at 1.84 Å and 2 Bi at 2.35 to 2.59 Å, where Se had 3 Bi at 2.84 Å, and lies 1.6 Å off the site, and one Se atom has moved 1.0 Å towards the defect's site.", "The defect's own relaxation in HSE06 gained 0.09 eV at +4, 0.05 eV at +3, 0.03 eV at +2, 0.03 eV at +1 and 0.01 eV at 0.", "That near the valence-band top, and at so high a charge, (+4/0) may not lie in the gap at all, given the error of the correction for the cell's size.", "The levels on the other site are only for information, and are from r²SCAN+rVV10's energies in the first supercell, counted from HSE06's valence-band top. On Se1 it costs 0.28 eV more in mid-gap, and has no level in the gap."]}, "run_times": {"this_property": ["Our DFT code, r²SCAN single point, 2 runs (5 atoms): 5 s (100 k-points) and 8 s (338 k-points) on 4 vCPUs (AMD EPYC).", "Our DFT code, r²SCAN single point with band energies, 3 runs (5 atoms): from 4 s (121 k-points, bands at 4 k-points) to 13 s (200 k-points, bands at 104 k-points) on 4 vCPUs (AMD EPYC), summing to 25 s.", "Our DFT code, HSE06 single point with band energies (5 atoms, 121 k-points, bands at 4 k-points): 66 s on 16 vCPUs (AMD EPYC).", "Our DFT code, r²SCAN DFPT Γ-point phonons, permittivity and Born charges with their ground state (5 atoms, 338 k-points, further k-points of its own for the field's response): 59 s on 16 vCPUs (AMD EPYC).", "pydefect, finite-size charge corrections, 58 runs: 2 to 5 s each on 4 vCPUs, summing to 2.2 min.", "Our DFT code, HSE06 single point of the perfect supercell for the step to the valence-band top (50 atoms, 1 k-point): 32 s on 16 vCPUs (Intel Xeon).", "Our DFT code, HSE06 single point with band edges, on the relaxed atoms, for the step to the valence-band top (5 atoms, 147 k-points): 18 s on 16 vCPUs (Intel Xeon).", "Our DFT code, HSE06 single point with band edges for the step to the valence-band top (5 atoms, 147 k-points): 16 s on 16 vCPUs (Intel Xeon).", "Its runs, timed or not, include those on the perfect crystal, and the semilocal search for the defect's structures."]}}